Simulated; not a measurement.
{"formula": "ScRu2Ga", "space_group": "P4/mmm", "property": "relaxed structure and formation energy", "method": {"name": "r²SCAN", "program": "dft", "known_error": "On alloys and other crystals with few anions or none in our tests, it missed measured formation enthalpies by 0.05 eV per atom and volumes by 1.5% on average. Its competing phases and elements may have used one too. Put on one zero, their energies agreed within 0.13 meV per atom in nine of ten, but about one magnetic run in fifty ended in another state."}, "notes": ["A learned potential took the relaxation's first steps, and DFT finished it. No distortion of lower symmetry was looked for, except any that an order of spins or orbitals brings, so the crystal may be unstable against one.", "The hull is built from a list of measured and predicted phases of these elements, in the same method. Most of those were relaxed by a learned potential and then loosely by DFT, which in a few left the potential's cell as it was.", "In our tests the cohesive energies of 22 transition metals missed by 0.4 eV per atom on average, and a compound carries its elements' errors in proportion.", "The states at the Fermi level are averaged over about 0.1 eV.", "The formation energy is relative to hcp Sc (ferromagnetic in r²SCAN, unlike the real metal; the moments lower that metal by about 40 meV per Sc atom), hcp Ru and α-Ga."], "caution": "Some of these results are doubtful; see the notes after them.", "structure": {"cell": {"a": 4.31, "c": 3.173}, "sites": [["Sc", "1a", 0, 0, 0], ["Ru", "2e", 0, 0.5, 0.5], ["Ga", "1c", 0.5, 0.5, 0]], "relaxed_in": "r²SCAN", "before_relaxation": {"source": "a calculated one from the Open Quantum Materials Database", "space_group": "P4/mmm", "cell": {"a": 4.331, "c": 3.211}, "sites": [["Sc", "1a", 0, 0, 0], ["Ru", "2e", 0, 0.5, 0.5], ["Ga", "1c", 0.5, 0.5, 0]]}}, "values": {"formation_energy_eV_per_atom": -0.513, "energy_above_hull_meV_per_atom": 0, "cohesive_energy_eV_per_atom": 5.38, "band_gap_eV": 0.0, "states_at_fermi_level_per_eV_per_atom": 0.78, "unenhanced_sommerfeld_coefficient_mJ_per_K2_per_mol_of_atoms": 1.84, "density_g_per_cm3": 8.92, "volume_Å3_per_atom": 14.74, "magnetic_order": "ferromagnetic", "kind_of_order_is_decided_in_this_method": false, "net_moment_μB_per_formula_unit": 0.35, "dimensions_of_bonding": 3, "is_polar": false, "nearest_neighbours_Å": {"Ru–Ga": 2.68, "Sc–Ru": 2.68}, "neighbours": {"Sc": "8 Ru at 2.68 Å, 4 Ga at 3.05 Å and 2 Sc at 3.17 Å", "Ru": "4 Sc at 2.68 Å, 4 Ga at 2.68 Å and 6 Ru (4 at 3.05 and 2 at 3.17 Å)", "Ga": "8 Ru at 2.68 Å and 4 Sc at 3.05 Å"}, "shortest_distances_of_other_pairs_Å": {"Ga–Ga": 3.17}, "lowest_mixture_of_other_formulas": [{"formula": "ScRu3Ga2", "space_group": "P-3m1", "share_of_atoms": 0.5, "formation_energy_eV_per_atom": -0.488, "structure_is_by_analogy": true}, {"formula": "ScRu2", "space_group": "P6_3/mmc", "share_of_atoms": 0.25, "formation_energy_eV_per_atom": -0.404, "structure_is_from": "the Materials Project"}, {"formula": "ScRuGa", "space_group": "P-62m", "share_of_atoms": 0.25, "formation_energy_eV_per_atom": -0.665, "structure_is_by_analogy": true}], "energy_above_that_mixture_meV_per_atom": -2}, "notes_on_the_results": {"notes": ["Learned potentials relaxed some other structures of this formula and put them higher, and DFT didn't calculate them, so one may still be lower. The nearest is in space group Fm-3m, and is estimated to lie about 55 meV per atom higher.", "The relaxed crystal is itself among the listed phases, one from OQMD.", "The magnetic order is undecided, since the lowest states are too close to rank with confidence. DFT often gives a metal weak moments that the real one lacks, so this one's may not be real."]}, "run_times": {"relaxation_and_ground_state": ["The learned potential PET-MAD, first guess at the structure, which DFT may not use (4 atoms): 15 s on 4 vCPUs (Intel Xeon).", "r²SCAN single point, 9 runs: from 6 s (4 atoms, 504 k-points, light settings) to 33 s (8 atoms, 252 k-points, spin-polarised, light settings) on 4 vCPUs (AMD EPYC), summing to 2.2 min.", "r²SCAN relaxation (4 atoms, 576 k-points, spin-polarised, 4 steps): 15 s on 4 vCPUs (AMD EPYC).", "r²SCAN relaxation, 2 runs (4 atoms, 3,388 k-points): 13 s (6 steps) and 19 s (spin-polarised, 4 steps) on 16 vCPUs (AMD EPYC).", "r²SCAN single point with band energies (4 atoms, 3,388 k-points, bands at 333 k-points, spin-polarised): 21 s on 16 vCPUs (AMD EPYC).", "Together these used 25 vCPU-minutes."]}}